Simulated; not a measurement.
{"formula": "YCuSnTeSe2", "space_group": "Cmcm", "property": "refractive index and optical absorption", "method": {"name": "r²SCAN+rVV10 by independent particles, moved to HSE06's gap, without excitons, local fields, phonons or spin–orbit coupling", "program": "dft", "known_error": "In our tests on 54 crystals with direct gaps over 1.2 eV, it missed the refractive index measured below the gap by 3% on average, while Abbe numbers were about a quarter too high, and absorption near the edge was often only half the measured."}, "notes": ["If p, d or f levels of Te form a band edge, spin–orbit coupling mixes them, which can brighten a weak or forbidden transition, though not one that parity forbids, and can shrink the spread between polarisations.", "The onsets share the error of HSE06's gap. In our tests on 80 compounds of Cu or Ag, HSE06 missed the measured gap by 0.35 eV on average, and was usually too narrow.", "Coordinates of k are in the reciprocal axes of the conventional cell.", "The remaining notes are on the crystal's structure and ground state.", "r²SCAN+rVV10 puts Cu's and Ag's filled d levels too high, so such a compound's gap is typically 0.6 to 1.1 eV too narrow, and can close."], "caution": "Some of these results are doubtful; see the notes after them.", "structure": {"cell": {"a": 4.068, "b": 13.52, "c": 11.079}, "sites": [["Y", "4a", 0, 0, 0], ["Cu", "4c", 0, 0.4684, 0.25], ["Sn", "4c", 0, 0.7841, 0.25], ["Te", "4c", 0, 0.0943, 0.25], ["Se", "8f", 0, 0.3626, 0.0706]], "relaxed_in": "r²SCAN+rVV10", "starting_structure": "a calculated one from the Open Quantum Materials Database"}, "values": {"refractive_index_at_long_wavelengths": 3.38, "electronic_permittivity": 11.4, "refractive_index_at_589_nm": 4.47, "refractive_index_at_589_nm_by_polarisation": {"along a": 4.57, "along b": 4.89, "along c": 3.9}, "birefringence_at_long_wavelengths": 0.357, "birefringence_at_589_nm": 0.991, "abbe_number": null, "onset_of_direct_absorption_at_1_per_μm_eV": 1.92, "onset_above_band_gap_eV": 1.02, "onset_of_direct_absorption_at_10_per_μm_eV": 2.15, "direct_absorption_at_589_nm_per_μm": 7.2, "efficiency_of_an_ideal_solar_cell_0.5_μm_thick_by_direct_absorption_percent": 11.5}, "ground_state": {"method": "r²SCAN+rVV10", "program": "dft", "energy_above_hull_meV_per_atom": 88, "magnetic_order": "none"}, "notes_on_the_results": {"notes": ["Every transition is moved up by 0.36 eV, which makes the least direct gap 1.49 eV, as in HSE06. The band gap in HSE06 is 0.90 eV, and without phonons nothing is absorbed between the two.", "The transition across r²SCAN+rVV10's least direct gap, at the zone-boundary point k = (0, 1, 0), is weak: its Kane energy 2|p|²/m is 0.37 eV, as a mean over polarisations (1.1 along a, 0.00 along b and 0.00 along c). The first transition at that point whose mean Kane energy is 1 eV or more lies 1.15 eV higher.", "Direct absorption that is under 1 per μm, but can still matter in a thick piece, begins at the least direct gap of 1.49 eV.", "Some polarisation reaches 1 per μm at 1.52 eV, and at 1.92 eV all of them do, a spread of 0.40 eV. By axis, it is first reached at 1.52 eV along a, 1.92 eV along b and 1.92 eV along c. In between, the strongest absorption falls back to 1.1 per μm, at 1.92 eV.", "Up to 8 eV, the mean ε₂, smoothed by 0.1 eV, has a peak of 21 at 3.3 eV.", "Light of 589 nm lies above the direct gap, so the index there is the real part of a complex one, which we haven't tested and which can change fast with the wavelength. The mean index rises by 0.3870 from 656 to 486 nm, for an Abbe number of 9.0, which doesn't count, since the crystal absorbs at or near those wavelengths.", "Sunlight (AM1.5G) offers 52.1 mA/cm² above the band gap of 0.90 eV, of which a film 500 nm thick on a mirror, with no reflection at its front, absorbs 21.4 by direct transitions. With only the radiative loss of a perfect absorber with that gap, a film's efficiency would be 11.5%. With so indirect a gap a real film also absorbs with a phonon's help, as silicon does, and could be far more efficient.", "Spin–orbit coupling, which is left out, narrows the least direct gap by 0.08 eV, and may move the onsets by as much."]}, "run_times": {"this_property": ["HSE06 single point with band energies (12 atoms, 81 k-points, bands at 8 k-points): 56 s on 16 vCPUs (AMD EPYC).", "HSE06 single point (12 atoms, 81 k-points): 22 s on 16 vCPUs (AMD EPYC).", "r²SCAN+rVV10 single point with independent-particle optics (12 atoms, 108 k-points, 158 bands, k·p interpolation between the k-points): 2.0 min on 4 vCPUs (AMD EPYC).", "r²SCAN+rVV10 single point with independent-particle optics (12 atoms, 108 k-points, 1 k-point for the optics, 29 empty bands): 54 s on 4 vCPUs (AMD EPYC).", "Together these used 32 vCPU-minutes."]}}